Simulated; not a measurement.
{"formula": "Ba3CoMn2O9", "space_group": "C2/m", "property": "magnetic ordering temperature, exchange couplings and magnons", "method": {"name": "r²SCAN linear response, with a classical Monte Carlo", "program": "The DFT code and UppASD 6.0.2"}, "notes": ["The spins are turned slightly, with all the electrons free to relax, and the energy is mapped on E = −Σ J e·e over pairs of unit vectors, so a positive J favours parallel spins.", "The magnons are from linear spin-wave theory without anisotropy.", "The response leaves out the U with which the crystal was relaxed.", "The Curie–Weiss temperature is much rougher than an ordering temperature, and can have the wrong sign where couplings compete.", "A coupling's neighbours are the number of such pairs that an atom of its first site has, on average.", "The remaining notes are on the crystal's structure and ground state.", "In our tests on oxides, the gap in r²SCAN with a U missed measured ones by 0.5 eV on average, and was about as often too wide as too narrow.", "r²SCAN+U can choose the wrong magnetic order, or give one to a crystal that really has none.", "With a U, an order of the d orbitals can distort a crystal far more than it really does."], "values": {"neel_temperature_K": 162, "mean_field_temperature_K": 294, "curie_weiss_temperature_K": -292, "model_keeps_the_order": true, "magnon_bandwidth_meV": 61, "fastest_magnon_speed_km_per_s": 18, "mean_spins_with_what_they_induce_μB": {"Co": 0.88, "Mn": 2.84}, "chief_couplings": [{"pair": "Co–Mn", "distance_Å": 2.48, "neighbours": 2, "spins": "opposed", "J_meV": -12.8}, {"pair": "Co–Mn", "distance_Å": 5.55, "neighbours": 2, "spins": "parallel", "J_meV": -0.5}, {"pair": "Co–Mn", "distance_Å": 5.55, "neighbours": 4, "spins": "parallel", "J_meV": 0.1}, {"pair": "Mn–Mn", "distance_Å": 3.83, "neighbours": 2, "spins": "opposed", "J_meV": -23.9}, {"pair": "Mn–Mn", "distance_Å": 3.85, "neighbours": 1, "spins": "opposed", "J_meV": -23.6}, {"pair": "Mn–Mn", "distance_Å": 4.95, "neighbours": 1, "spins": "parallel", "J_meV": 2.5}, {"pair": "Mn–Mn", "distance_Å": 5.66, "neighbours": 6, "spins": "parallel", "J_meV": -0.33}]}, "structure": {"cell": {"a": 9.809, "b": 5.651, "c": 7.68, "beta": 114.92}, "sites": [["Ba", "2a", 0, 0, 0], ["Ba", "4i", 0.2188, 0, 0.6539], ["Co", "2d", 0, 0.5, 0.5], ["Mn", "4i", 0.38, 0, 0.1443], ["O", "2b", 0, 0.5, 0], ["O", "4e", 0.25, 0.25, 0], ["O", "4i", 0.2937, 0, 0.3241], ["O", "8j", 0.0142, 0.2816, 0.3272]], "relaxed_in": "r²SCAN+U (U = 2.3 eV on Co and 1.7 eV on Mn)", "starting_structure": "a guess, made by putting other elements into another crystal's structure, and relaxing or resizing it with learned potentials"}, "ground_state": {"method": "r²SCAN+U", "program": "dft", "energy_above_hull_meV_per_atom": 0, "magnetic_order": "antiferromagnetic"}, "notes_on_the_results": {"notes": ["In this calculation it is an insulator.", "All of one atom's couplings add up to: Co +24.5, Mn +84.5 meV. In such a sum each counts as positive where it favours this order. The model fades them out between 7 and 14 Å, and each sum is of the faded ones, though the chief couplings are given whole. In the model, parallel spins lie 65 meV per spin above this order, with the structure held.", "In the model this order is stable against every small turn, so no spiral, canting or other order lies lower.", "The response is on a k-mesh of 72 points, with a smearing of 0.05 eV.", "With the same couplings, quantum spins that all had one S would have mean-field and Curie–Weiss temperatures (S + 1)/S times as large as these classical ones. But the model's moments differ in size, and if the real spins do too, no such factor holds.", "For Cr, Mn, Fe and Ni, r²SCAN's couplings are usually too strong (judging by Alaei et al., arXiv:2504.15764). Classical spins order too low, which partly hides that in the temperature.", "The model couldn't be checked against the crystal's own energy with parallel spins.", "The remaining notes are on the crystal's structure and ground state.", "The crystal's structure is within 0.1 Å of space group R-3m.", "The crystal's relaxation began in space group R-3m with 15 atoms in the primitive cell, and didn't keep that symmetry."]}, "run_times": {"this_property": ["r²SCAN single point (30 atoms, 50 k-points, spin-polarised, light settings): 23 s on 16 vCPUs (AMD EPYC).", "r²SCAN single point with exchange couplings (30 atoms, 72 k-points, spin-polarised): 3.1 min on 16 vCPUs (Intel Xeon).", "UppASD, classical Heisenberg Monte Carlo temperature scan with the model's ground state and spin waves (6 spins and 510 couplings per cell, supercells of some thousands of spins): 2.2 min on 2 vCPUs (AMD EPYC).", "Together these used 61 vCPU-minutes."]}}